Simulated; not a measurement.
{"material": "HfO2 with Si on 3.12% of the cation sites and Sn on 3.12% of the cation sites, stress-free", "wanted": "its permittivity, stiffness and piezoelectric constants", "series": ["Fluorite oxides with 1 Si on cation sites and 1 Sn on cation sites, in a cell of 32 formula units, stress-free: the host changes", "HfO2 with 1 Si on cation sites and 1 X on cation sites, in a cell of 32 formula units, stress-free: the element X changes", "HfO2 with n Si on cation sites and n Sn on cation sites, in a cell of 32 formula units, stress-free: the number n changes"], "method": "Plane-wave PAW DFT in our DFT code, at 0 K, in a neutral periodic cell of 32 formula units, Hf30SiSnO64, with a smooth cutoff centred at 570 eV (510 in HSE06). Structures were searched with the learned potential PET-MAD, and relaxed on the forces of r²SCAN+rVV10. The cations are in one fixed quasi-random arrangement. The search for the tetragonal phase leans against forms in which Hf and Zr lose their eighth bond, so such a form can lie lower. The cell's edges are relaxed and its angles held, but for the monoclinic one. Values in r²SCAN, PBEsol, LDA and HSE06 are each relaxed again in that functional, on its own lattice. Gaps are between the last filled and the first empty level on four k-points that include Γ, after a search for lower electronic states. Optical permittivities and Born charges are by perturbation theory, on k-points that our DFT code refines. The ions' harmonic response, the stiffness and the Berry phases are by finite differences on the k-point (¼, ¼, ¼), and in HSE06 on those four points.", "definitions": "Permittivities are relative and at fixed strain, stiffnesses are at fixed field, and piezoelectric constants are the proper ones. All are those of one domain, with no part from moving walls, hopping defects or a change of phase. Axes 1, 2 and 3 are x, y and z, which lie along or near each cell's a, b and c. In the polar phase a is the long axis, and c points along the polarisation as counted from the fluorite structure. The tetragonal phase has a cell like the fluorite's, and its fourfold axis is that of its largest shift, which is usually a. d33f is along c, with the plane across it clamped. A mean is a third of the trace. The effective polar frequency is that at which one vibration with all the Born charges' strength would give the ions' part of the permittivity. The shifts are means along axis 3, for a field or a strain along it, and linearity is tested only there. Coordinations are Hoppe's effective ones.", "known_errors": ["Mean errors of r²SCAN+rVV10 against measurements at room temperature, with marks that were set beforehand: monoclinic and polar fluorites' static permittivity, 17% on 4 values (mark 25%); bulk yttria-stabilised zirconia's static permittivity, 21% on 4 values (mark 20%) and 44% on 1 change with doping, which misses; doped tetragonal and cubic films' static permittivity, 41% on 6 values (mark 25%), which misses; yttria-stabilised zirconia's optical permittivity, 9% on 1 value (mark 10%).", "For HfO2 and its alloys alone, the sizes were off by these amounts: static permittivity −31 to +145% (8 values).", "For ZrO2 and its alloys alone, the sizes were off by these amounts: static permittivity −11 to +27% (6 values); optical permittivity +9% (1 value).", "Laboratories differ by up to about half on these permittivities. Stiffnesses, piezoelectric constants, strained films and uncompensated vacancies weren't checked against measurements.", "Against denser k-meshes, in one or two doped cells, the semilocal permittivities, stiffnesses and e33 moved by 0.2% at most, and the shears' e by under 2%, but the one k-point splits tetragonal HfO2's two equal principal values by up to 6%.", "In 16 polar cells VASP, along our DFT code's patterns of shifts, differed on average by 2.9% in the ions' part of ε33, 3.7% in e33 and 0.6% in C33.", "In 3 doped hafnias, the standard deviation between two or three quasi-random arrangements was 0 to 2% in the monoclinic phase's mean static permittivity, 1 to 5% in the polar one's, 18 to 39% in the tetragonal one's and 7 to 43% in e33.", "In 5 doped zirconias, the standard deviation between two or three quasi-random arrangements was 0 to 1% in the monoclinic phase's mean static permittivity, 1 to 10% in the polar one's, 2 to 7% in the tetragonal one's and 3 to 32% in e33."], "doubts": ["Some of these results are doubtful; see the notes after them."], "phases": {"polar orthorhombic (Pca2₁)": {"mean_static_permittivity": {"r²SCAN+rVV10": 22.5, "r²SCAN": 22.9, "PBEsol": 23.4, "LDA": 21.9, "HSE06": 22.0}, "static_permittivity_11_22_33": {"r²SCAN+rVV10": [19.1, 25.0, 23.3], "r²SCAN": [19.1, 25.5, 24.2], "PBEsol": [20.0, 25.9, 24.4], "LDA": [19.0, 24.1, 22.7], "HSE06": [18.3, 24.1, 23.8]}, "mean_optical_permittivity": {"r²SCAN+rVV10": 4.68, "r²SCAN": 4.65, "PBEsol": 5.09, "LDA": 5.11, "HSE06": 4.37}, "e33_C_per_m2": {"r²SCAN+rVV10": -1.74, "r²SCAN": -1.76, "PBEsol": -1.66, "LDA": -1.69, "HSE06": -1.82}, "e31_C_per_m2": {"r²SCAN+rVV10": -2.41, "r²SCAN": -2.77, "PBEsol": -2.35, "LDA": -1.95, "HSE06": -2.84}, "e32_C_per_m2": {"r²SCAN+rVV10": -1.65, "r²SCAN": -1.68, "PBEsol": -1.64, "LDA": -1.6, "HSE06": -1.64}, "e15_C_per_m2": {"r²SCAN+rVV10": -0.47, "r²SCAN": -0.58, "PBEsol": -0.45, "LDA": -0.34, "HSE06": -0.6}, "e24_C_per_m2": {"r²SCAN+rVV10": 0.91, "r²SCAN": 0.8, "PBEsol": 0.75, "LDA": 0.74, "HSE06": 0.62}, "d33_pm_per_V": {"r²SCAN+rVV10": -2.6, "r²SCAN": -2.7, "PBEsol": -2.4, "LDA": -2.5, "HSE06": -3.1}, "d31_pm_per_V": {"r²SCAN+rVV10": -6.4, "r²SCAN": -8.8, "PBEsol": -6.2, "LDA": -3.9, "HSE06": -9.6}, "d32_pm_per_V": {"r²SCAN+rVV10": -1.8, "r²SCAN": -1.3, "PBEsol": -1.6, "LDA": -1.8, "HSE06": -0.8}, "d15_pm_per_V": {"r²SCAN+rVV10": -6.2, "r²SCAN": -9.2, "PBEsol": -6.4, "LDA": -4.1, "HSE06": -10.4}, "d24_pm_per_V": {"r²SCAN+rVV10": 11.4, "r²SCAN": 9.5, "PBEsol": 8.8, "LDA": 8.1, "HSE06": 6.9}, "d33f_pm_per_V": {"r²SCAN+rVV10": -4.45, "r²SCAN": -4.6, "PBEsol": -4.4, "LDA": -4.24, "HSE06": -4.77}, "C11_C22_C33_GPa": {"r²SCAN+rVV10": [324, 383, 394], "r²SCAN": [290, 381, 388], "PBEsol": [320, 378, 379], "LDA": [370, 401, 398], "HSE06": [277, 389, 389]}, "C23_C13_C12_GPa": {"r²SCAN+rVV10": [125, 88, 114], "r²SCAN": [122, 73, 105], "PBEsol": [128, 95, 122], "LDA": [139, 117, 144], "HSE06": [124, 65, 104]}, "C44_C55_C66_GPa": {"r²SCAN+rVV10": [87, 77, 115], "r²SCAN": [87, 66, 112], "PBEsol": [85, 72, 114], "LDA": [91, 85, 128], "HSE06": [90, 60, 112]}, "Hill_bulk_and_shear_moduli_GPa": {"r²SCAN+rVV10": [191, 104], "r²SCAN": [180, 99], "PBEsol": [194, 100], "LDA": [218, 110], "HSE06": [177, 99]}, "gap_eV": {"r²SCAN+rVV10": 4.48, "r²SCAN": 4.54, "PBEsol": 3.75, "LDA": 3.78, "HSE06": 5.74}, "lattice_constants_A": {"r²SCAN+rVV10": [5.251, 5.001, 5.032], "r²SCAN": [5.276, 5.015, 5.048], "PBEsol": [5.247, 5.002, 5.032], "LDA": [5.194, 4.962, 4.988], "HSE06": [5.28, 5.017, 5.052]}, "what_explains_them_in_r²SCAN+rVV10": {"volume_per_cation_site_A3": 33.04, "density_g_per_cm3": 10.248, "by_element": {"Si": {"coordination": 5.3, "bond_A": 1.813, "bader_charge_e": 3.29, "mean_born_charge_e": 4.36, "shift_against_O_pm_per_MV_per_cm": 0.31, "shift_against_O_pm_per_percent_of_strain": 1.01}, "Hf": {"coordination": 6.6, "bond_A": 2.124, "bader_charge_e": 2.73, "mean_born_charge_e": 5.19, "shift_against_O_pm_per_MV_per_cm": 0.76, "shift_against_O_pm_per_percent_of_strain": -1.22}, "Sn": {"coordination": 6.3, "bond_A": 2.097, "bader_charge_e": 2.6, "mean_born_charge_e": 4.52, "shift_against_O_pm_per_MV_per_cm": 1.05, "shift_against_O_pm_per_percent_of_strain": -2.12}, "O": {"coordination": 3.3, "bond_A": 2.105, "bader_charge_e": -1.37, "mean_born_charge_e": -2.57}}, "largest_shear_stress_that_the_held_shape_leaves_GPa": 1.2, "anions'_mean_polar_shift_A": 0.254, "effective_polar_frequency_per_cm": 297, "ions'_part_of_the_permittivity_33": {"linear": 18.6, "between fields of ±1 MV/cm": 18.6}, "with_the_ions_clamped": {"e33_C_per_m2": 0.57, "C33_GPa": 460}, "ions'_part_of_e33_C_per_m2": {"linear": -2.31, "between strains of ±0.5%": -2.32}}}, "tetragonal (P4₂/nmc)": {"mean_static_permittivity": {"r²SCAN+rVV10": 30.0, "r²SCAN": 31.4, "PBEsol": 30.8, "LDA": 29.4, "HSE06": 28.9}, "static_permittivity's_principal_values": {"r²SCAN+rVV10": [18.3, 32.7, 39.0], "r²SCAN": [18.1, 34.2, 41.8], "PBEsol": [19.5, 33.0, 39.7], "LDA": [19.4, 31.5, 37.4], "HSE06": [18.2, 30.8, 37.6]}, "mean_optical_permittivity": {"r²SCAN+rVV10": 4.67, "r²SCAN": 4.64, "PBEsol": 5.08, "LDA": 5.1, "HSE06": 4.37}, "Hill_bulk_and_shear_moduli_GPa": {"r²SCAN+rVV10": [214, 77]}, "gap_eV": {"r²SCAN+rVV10": 4.65, "r²SCAN": 4.68, "PBEsol": 3.95, "LDA": 3.95, "HSE06": 5.81}, "lattice_constants_A": {"r²SCAN+rVV10": [5.191, 5.044, 5.057], "r²SCAN": [5.215, 5.055, 5.069], "PBEsol": [5.186, 5.043, 5.06], "LDA": [5.128, 5.002, 5.019], "HSE06": [5.208, 5.056, 5.071]}, "share_of_Hf_and_Zr_with_eight_bonds_of_those_that_vacancies_allow": {"r²SCAN+rVV10": 0.47, "r²SCAN": 0.47, "PBEsol": 0.43, "LDA": 0.47, "HSE06": 0.43}, "what_explains_them_in_r²SCAN+rVV10": {"volume_per_cation_site_A3": 33.1, "density_g_per_cm3": 10.23, "by_element": {"Si": {"coordination": 4.0, "bond_A": 1.664, "bader_charge_e": 3.31, "mean_born_charge_e": 3.83, "shift_against_O_pm_per_MV_per_cm": 0.29}, "Hf": {"coordination": 6.6, "bond_A": 2.129, "bader_charge_e": 2.74, "mean_born_charge_e": 5.21, "shift_against_O_pm_per_MV_per_cm": 1.38}, "Sn": {"coordination": 5.8, "bond_A": 2.07, "bader_charge_e": 2.59, "mean_born_charge_e": 4.34, "shift_against_O_pm_per_MV_per_cm": 1.3}, "O": {"coordination": 3.2, "bond_A": 2.098, "bader_charge_e": -1.38, "mean_born_charge_e": -2.57}}, "largest_shear_stress_that_the_held_shape_leaves_GPa": 0.9, "anions'_mean_tetragonal_shift_along_a_b_c_A": [0.31, 0.02, 0.05], "effective_polar_frequency_per_cm": 247, "ions'_part_of_the_permittivity_33": {"linear": 32.8, "between fields of ±1 MV/cm": 33.1}}}, "monoclinic (P2₁/c)": {"mean_static_permittivity": {"r²SCAN+rVV10": 17.3, "r²SCAN": 17.5, "PBEsol": 18.6, "LDA": 17.7, "HSE06": 16.9}, "static_permittivity's_principal_values": {"r²SCAN+rVV10": [14.5, 17.5, 19.8], "r²SCAN": [14.6, 17.7, 20.2], "PBEsol": [15.7, 18.7, 21.4], "LDA": [14.7, 17.9, 20.5], "HSE06": [14.3, 17.1, 19.3]}, "mean_optical_permittivity": {"r²SCAN+rVV10": 4.53, "r²SCAN": 4.5, "PBEsol": 4.91, "LDA": 4.94, "HSE06": 4.23}, "Hill_bulk_and_shear_moduli_GPa": {"r²SCAN+rVV10": [196, 92]}, "gap_eV": {"r²SCAN+rVV10": 4.31, "r²SCAN": 4.35, "PBEsol": 3.63, "LDA": 3.63, "HSE06": 5.5}, "lattice_constants_A": {"r²SCAN+rVV10": [5.304, 5.087, 5.136], "r²SCAN": [5.329, 5.106, 5.139], "PBEsol": [5.295, 5.085, 5.142], "LDA": [5.235, 5.037, 5.106], "HSE06": [5.331, 5.115, 5.135]}, "what_explains_them_in_r²SCAN+rVV10": {"angles_deg": [90.0, 90.0, 99.1], "volume_per_cation_site_A3": 34.21, "density_g_per_cm3": 9.899, "by_element": {"Si": {"coordination": 4.9, "bond_A": 1.791, "bader_charge_e": 3.28, "mean_born_charge_e": 4.32, "shift_against_O_pm_per_MV_per_cm": 0.63}, "Hf": {"coordination": 6.6, "bond_A": 2.119, "bader_charge_e": 2.72, "mean_born_charge_e": 5.11, "shift_against_O_pm_per_MV_per_cm": 0.5}, "Sn": {"coordination": 6.2, "bond_A": 2.091, "bader_charge_e": 2.61, "mean_born_charge_e": 4.49, "shift_against_O_pm_per_MV_per_cm": 0.57}, "O": {"coordination": 3.3, "bond_A": 2.102, "bader_charge_e": -1.37, "mean_born_charge_e": -2.53}}, "largest_shear_stress_that_the_held_shape_leaves_GPa": 0.7, "effective_polar_frequency_per_cm": 345, "ions'_part_of_the_permittivity_33": {"linear": 13.1, "between fields of ±1 MV/cm": 13.1}}}}, "changes": {"from": "HfO2, stress-free", "the polar phase's mean static permittivity": {"r²SCAN+rVV10": 1.6, "r²SCAN": 1.3, "PBEsol": 1.1, "LDA": 0.8, "HSE06": 1.2, "methods_agree_on_the_sign": "yes"}, "the polar phase's e33, in C/m²": {"r²SCAN+rVV10": -0.34, "r²SCAN": -0.49, "PBEsol": -0.32, "LDA": -0.22, "HSE06": -0.52, "methods_agree_on_the_sign": "yes"}, "the polar phase's d33 with its plane clamped, in pm/V": {"r²SCAN+rVV10": -1.03, "r²SCAN": -1.5, "PBEsol": -0.98, "LDA": -0.6, "HSE06": -1.66, "methods_agree_on_the_sign": "yes"}, "the tetragonal phase's mean static permittivity": {"r²SCAN+rVV10": -49.6, "r²SCAN": -90.7, "PBEsol": -54.6, "LDA": -26.8, "HSE06": -52.4, "methods_agree_on_the_sign": "yes"}, "the monoclinic phase's mean static permittivity": {"r²SCAN+rVV10": 0.0, "r²SCAN": -0.1, "PBEsol": 0.4, "LDA": 0.2, "HSE06": -0.1, "methods_agree_on_the_sign": "too close to tell"}}, "r²SCAN+rVV10_structure_of_the_polar_phase": {"cell_A": [[10.502, 0.0, 0.0], [0.0, 10.003, 0.0], [0.0, 0.0, 10.065]], "fractional_positions": {"Si": "0.9678 0.0080 0.9890", "Hf": "0.9831 0.9897 0.5036; 0.0122 0.7679 0.7635; 0.0226 0.7626 0.2469; 0.9826 0.4901 0.0013; 0.9895 0.4967 0.4962; 0.0137 0.2571 0.7495; 0.0158 0.2521 0.2485; 0.7617 0.9908 0.7526; 0.7753 0.9930 0.2414; 0.7320 0.7490 0.9917; 0.7337 0.7613 0.4977; 0.7692 0.4905 0.2538; 0.7321 0.2606 0.9990; 0.7370 0.2578 0.4999; 0.4881 0.9913 0.9992; 0.4859 0.9902 0.5006; 0.5101 0.7550 0.7474; 0.5204 0.7558 0.2507; 0.4813 0.4870 0.0034; 0.4833 0.4919 0.5007; 0.5142 0.2597 0.7504; 0.5193 0.2584 0.2530; 0.2655 0.9949 0.7529; 0.2729 0.9899 0.2537; 0.2366 0.7566 0.0033; 0.2308 0.7590 0.5063; 0.2619 0.4930 0.7523; 0.2647 0.4884 0.2516; 0.2315 0.2494 0.9991; 0.2337 0.2574 0.5005", "Sn": "0.7714 0.4948 0.7404", "O": "0.8591 0.8624 0.8800; 0.8812 0.8541 0.6269; 0.8670 0.8531 0.3683; 0.9237 0.8899 0.1166; 0.9268 0.5966 0.8265; 0.8170 0.5906 0.5628; 0.9363 0.5897 0.3183; 0.8199 0.5947 0.0776; 0.8601 0.3586 0.8714; 0.8870 0.3589 0.6226; 0.8691 0.3533 0.3738; 0.8843 0.3519 0.1226; 0.9353 0.0885 0.8343; 0.8193 0.0929 0.5794; 0.9337 0.0912 0.3285; 0.8235 0.0884 0.0557; 0.6099 0.8879 0.8720; 0.6325 0.8961 0.6245; 0.6186 0.8961 0.3726; 0.6513 0.8853 0.1218; 0.6788 0.6545 0.8154; 0.5657 0.6621 0.5679; 0.6842 0.6572 0.3220; 0.5668 0.6556 0.0688; 0.6079 0.3883 0.8800; 0.6366 0.3957 0.6297; 0.6178 0.3931 0.3793; 0.6352 0.3947 0.1282; 0.6804 0.1576 0.8217; 0.5677 0.1623 0.5685; 0.6903 0.1597 0.3176; 0.5723 0.1548 0.0763; 0.3593 0.8581 0.8759; 0.3815 0.8567 0.6270; 0.3687 0.8514 0.3777; 0.4016 0.8580 0.1246; 0.4280 0.5905 0.8247; 0.3183 0.5918 0.5752; 0.4339 0.5868 0.3195; 0.3154 0.5877 0.0753; 0.3589 0.3550 0.8774; 0.3836 0.3568 0.6271; 0.3664 0.3548 0.3776; 0.3847 0.3500 0.1273; 0.4327 0.0916 0.8225; 0.3173 0.0894 0.5720; 0.4381 0.0903 0.3236; 0.3189 0.0869 0.0707; 0.0936 0.9062 0.9057; 0.1302 0.8964 0.6393; 0.1174 0.8950 0.3856; 0.1651 0.8663 0.1485; 0.1780 0.6656 0.8227; 0.0655 0.6617 0.5796; 0.1814 0.6519 0.3334; 0.0689 0.6521 0.0736; 0.1100 0.3944 0.8735; 0.1351 0.3940 0.6241; 0.1158 0.3893 0.3733; 0.1336 0.3814 0.1231; 0.1826 0.1632 0.8166; 0.0667 0.1582 0.5722; 0.1845 0.1579 0.3188; 0.0602 0.1313 0.0637"}}, "notes_on_the_results": {"doubts": ["In every method the tetragonal cell has distorted with the cell's own period, and only 43 to 47% of the Hf and Zr that could have eight bonds keep them. That can halve its permittivity."]}, "run_times": ["one phase's search with PET-MAD, and its r²SCAN+rVV10 relaxations in our DFT code, 6 runs (96 atoms): 252 to 1,006 s each on 8 vCPUs (Intel Xeon).", "r²SCAN+rVV10 relaxations and responses to fields and strains, for 3 phases, in our DFT code (96 atoms): 4,920 s on 16 vCPUs (AMD EPYC).", "the phases relaxed again in r²SCAN, in our DFT code, with steps from PET-MAD (96 atoms): 229 s on 8 vCPUs (AMD EPYC).", "r²SCAN relaxations and responses to fields and strains, for 3 phases, in our DFT code (96 atoms): 4,429 s on 16 vCPUs (Intel Xeon).", "the phases relaxed again in PBEsol, in our DFT code, with steps from PET-MAD (96 atoms): 267 s on 8 vCPUs (Intel Xeon).", "PBEsol relaxations and responses to fields and strains, for 3 phases, in our DFT code (96 atoms): 3,704 s on 16 vCPUs (AMD EPYC).", "the phases relaxed again in LDA, in our DFT code, with steps from PET-MAD (96 atoms): 295 s on 8 vCPUs (Intel Xeon).", "LDA relaxations and responses to fields and strains, for 3 phases, in our DFT code (96 atoms): 2,086 s on 16 vCPUs (AMD EPYC).", "HSE06 relaxations and responses to fields and strains, for 3 phases, in our DFT code (96 atoms): 515 s on one H100."]}